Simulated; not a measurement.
{"formula": "Cd3ZnO4", "space_group": "Pmn2_1", "property": "point defect", "of": {"defect": "Cl on O's site", "site": ["O", "4b", 0.233, 0.6771, 0.6003]}, "method": {"name": "HSE06 supercell at one k-point, with the atoms held where r²SCAN left them after a search in PBEsol, and corrected for its size", "program": "VASP 6.6.1, with our DFT code for the band gap and the permittivities, and pydefect 0.10.1 for the correction"}, "notes": ["Charges from +1 to −1 were calculated, in a supercell of 64 atoms whose images lie 10.9 Å apart. There, at one mean-value k-point, away from Γ, VASP relaxed twelve defect structures with PBEsol, and then, with r²SCAN, the best at each charge that the defect held. A relaxation stops, often at its first step in the second functional, once it is predicted to gain under 4 meV more in the first or 8 meV in the second, and that gain is counted. One that runs out of steps may have up to 50 meV left. The size correction (after Kumagai and Oba) uses a static permittivity of 10.8 to 11.8 by axis, from our DFT code's perturbation theory with r²SCAN. That functional gives this crystal a direct gap of only 0.27 eV, so the permittivity is a rough one, from a coarse k-mesh that avoids the points of high symmetry. Of three sites it is on the one that is lowest at a charge of +1, by 0.09 and 0.20 eV in PBEsol. Its other charges were started only there, and on another site its levels may differ.", "Only the nearest neighbours are listed, so longer bonds may be left out.", "A shallow level's depth isn't the hybrid's own, since the model takes its mass and permittivity from the study in r²SCAN.", "The remaining notes are on the crystal's structure and ground state.", "The gap of an oxide of Zn, Cd, In or tetravalent Sn in r²SCAN is often half the real one."], "caution": "Some of these results are doubtful; see the notes after them.", "structure": {"cell": {"a": 7.052, "b": 6.117, "c": 5.57}, "sites": [["Cd", "2a", 0, 0.1581, 0], ["Cd", "4b", 0.2477, 0.3307, 0.498], ["Zn", "2a", 0, 0.8292, 0.4963], ["O", "2a", 0, 0.1361, 0.6028], ["O", "2a", 0, 0.8259, 0.1433], ["O", "4b", 0.233, 0.6771, 0.6003]], "relaxed_in": "r²SCAN", "starting_structure": "a calculated one from the Alexandria database"}, "values": {"host_band_gap_eV": 1.3, "stable_charges": [1, 0], "further_charges_may_be_stable": true, "transition_levels": [{"charges": "+1/0", "above_valence_band_eV": 1.29, "below_conduction_band_eV": 0.01, "kind": "shallow donor"}]}, "ground_state": {"method": "r²SCAN", "program": "our DFT code", "energy_above_hull_meV_per_atom": 62, "magnetic_order": "none"}, "notes_on_the_results": {"notes": ["VASP then ran HSE06 on two of the defect's structures and on the perfect cell, with the atoms held. Those are the states that were stable in r²SCAN or might become so, and the hybrid hasn't tested any other charge. The valence-band top is the perfect cell's highest level, moved by r²SCAN's step from its k-point to the true top, and the gap of 1.3 eV is HSE06's by our DFT code.", "As the Fermi level rises through the gap, the defect's charge goes from +1 to 0. (+1/0) is shallow: no deeper state of its electron was found, and a hydrogen-like model with a calculated band mass of 0.11 free-electron masses binds it by roughly 0.012 eV. No negative state was found to be stable in the gap.", "Counting from the valence-band top, the study from r²SCAN's energies, in the same gap, has (+1/0) shallow, about 0.012 eV from the conduction-band bottom by a hydrogen-like model.", "At a charge of +1, it has 1 Zn at 2.43 Å and 3 Cd at 2.61 to 2.64 Å, where O had 1 Zn at 1.98 Å and 3 Cd at 2.21 Å.", "In HSE06 some of the charge is in a band at a charge of 0, so that state is left out.", "At a charge of −1 the extra electrons spread widely from each of the search's usual starting structures that settled in PBEsol, whose conduction band lies too low. So four distorted starting structures were relaxed again at a k-point where that band lies 0.90 eV higher. None gave a settled structure with those electrons localised in the gap. A DX centre isn't ruled out.", "These further numbers aren't settled. A state at a charge of 0 isn't counted, since some of the charge is in a band. If it is counted, then by HSE06's own states, at +1 and 0, (+1/0) lies 0.69 eV inside the conduction band. The energy of so spread an electron depends on the cell. At its one k-point, the perfect crystal's lowest empty level lies 0.97 eV above the conduction-band bottom, and the electron gains up to 0.14 eV by exchange with itself."], "on_the_method": {"known_error": "Twenty donors' levels were 0.13 eV from measured ones on average, but the eight deeper than 0.1 eV were 0.3 off and the worst 1.2."}}, "run_times": {"this_property": ["Our DFT code, r²SCAN single point (16 atoms, 48 k-points): 9 s on 4 vCPUs (AMD EPYC 9R45).", "Our DFT code, HSE06 single point (16 atoms, 64 k-points): 3.6 min on 16 vCPUs (AMD EPYC 7R43).", "Our DFT code, r²SCAN single point with band energies (16 atoms, 72 k-points, bands at 4 k-points): 23 s on 4 vCPUs (Intel Xeon 6975P-C).", "Our DFT code, r²SCAN DFPT permittivity and Born charges with their ground state (16 atoms, 36 k-points): 8.4 min on 4 vCPUs (AMD EPYC 9R45).", "Our DFT code, r²SCAN DFPT Γ-point phonons with their ground state (16 atoms, 36 k-points): 23 min on 16 vCPUs (AMD EPYC).", "pydefect, finite-size charge corrections, 12 runs: 2 to 3 s each on 4 vCPUs (AMD EPYC), summing to 25 s.", "Its runs, timed or not, include those on the perfect crystal, and the semilocal search for the defect's structures."]}}